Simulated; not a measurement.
{"formula": "LuBiV2O8", "space_group": "I-4m2", "property": "relaxed structure and formation energy", "method": {"name": "r²SCAN", "program": "dft", "known_error": "On oxides and halides in our tests, it missed measured formation enthalpies by 0.07 eV per atom and volumes by 1% on average. Its competing phases and elements may have used any of our builds. Put on one zero, their energies agreed within 0.13 meV per atom in nine of ten, but about one magnetic run in fifty ended in another state."}, "notes": ["A learned potential took the relaxation's first steps, and DFT finished it. No distortion of lower symmetry was looked for, except any that an order of spins or orbitals brings, so the crystal may be unstable against one.", "The values with spin–orbit coupling rest on a further run, with no atom moved. All the others leave it out. In our tests on four compounds of Pb, formation energies lay 0.12 eV per atom below measured enthalpies on average without the coupling, and 0.03 below with it.", "The hull is built from a list of measured and predicted phases of these elements, in the same method. Most of those were relaxed by a learned potential and then loosely by DFT, which in a few left the potential's cell as it was.", "In our tests the cohesive energies of 22 transition metals missed by 0.4 eV per atom on average, and a compound carries its elements' errors in proportion.", "Without spin–orbit coupling, which lowers free atoms of Tl, Pb, Bi and Po, the cohesive energy is too high.", "A label such as V1 counts that element's sites, in the structure's order.", "Our list of phases has no other structure of this formula, so none was compared."], "values": {"formation_energy_eV_per_atom": -2.67, "energy_above_hull_meV_per_atom": 12, "cohesive_energy_eV_per_atom": 5.89, "band_gap_eV": 2.93, "gap_is_direct": false, "least_direct_gap_eV": 3.26, "density_g_per_cm3": 6.28, "volume_Å3_per_atom": 13.52, "magnetic_order": "none", "formation_energy_with_spin_orbit_eV_per_atom": -2.621, "band_gap_with_spin_orbit_eV": 2.9, "least_direct_gap_with_spin_orbit_eV": 3.0, "dimensions_of_bonding": 3, "is_polar": false, "nearest_neighbours_Å": {"V–O": 1.71, "Lu–O": 2.29, "Bi–O": 2.34}, "neighbours": {"Lu": "8 O (4 at 2.29 and 4 at 2.41 Å) [distorted LuO₈ triangular dodecahedron]", "Bi": "8 O (4 at 2.34 and 4 at 2.50 Å)", "V1": "4 O at 1.71 Å [VO₄ tetrahedron, angles 98 to 116°]", "V2": "4 O at 1.71 Å [VO₄ tetrahedron, angles 104 to 112°]", "O1": "1 V at 1.71 Å, 1 Bi at 2.34 Å and 1 Lu at 2.41 Å", "O2": "1 V at 1.71 Å, 1 Lu at 2.29 Å and 1 Bi at 2.50 Å"}, "shortest_distances_of_other_pairs_Å": {"Lu–V": 3.16, "Bi–V": 3.16, "Lu–Bi": 3.91, "V–V": 3.91}, "lowest_mixture_of_other_formulas": [{"formula": "BiVO4", "space_group": "I4_1/a", "share_of_atoms": 0.5, "formation_energy_eV_per_atom": -2.116, "structure_is_from": "the Materials Project"}, {"formula": "LuVO4", "space_group": "I4_1/amd", "share_of_atoms": 0.5, "formation_energy_eV_per_atom": -3.248, "structure_is_from": "the Materials Project"}], "energy_above_that_mixture_meV_per_atom": 12}, "structure": {"cell": {"a": 7.163, "c": 6.325}, "sites": [["Lu", "2a", 0, 0, 0], ["Bi", "2c", 0, 0.5, 0.25], ["V", "2b", 0, 0, 0.5], ["V", "2d", 0, 0.5, 0.75], ["O", "8i", 0.1792, 0, 0.6778], ["O", "8i", 0.3118, 0, 0.0824]], "relaxed_in": "r²SCAN", "before_relaxation": {"source": "a guess, made by putting other elements into another crystal's structure, and relaxing or resizing it with learned potentials", "space_group": "I-4m2", "cell": {"a": 7.17, "c": 6.291}, "sites": [["Lu", "2a", 0, 0, 0], ["Bi", "2c", 0, 0.5, 0.25], ["V", "2b", 0, 0, 0.5], ["V", "2d", 0, 0.5, 0.75], ["O", "8i", 0.179, 0, 0.6806], ["O", "8i", 0.3105, 0, 0.0815]]}}, "notes_on_the_results": {"notes": ["Through its 8 O, Lu shares edges with 4 Bi and 2 V, and corners with 4 V. Through its 8 O, Bi shares edges with 4 Lu and 2 V, and corners with 4 V. Through its 4 O, V1 shares edges with 2 Lu, and corners with 4 Bi. Through its 4 O, V2 shares edges with 2 Bi, and corners with 4 Lu.", "The formation energy is relative to hcp Lu (ferromagnetic in r²SCAN, unlike the real metal; the moments lower that metal by about 25 meV per Lu atom), rhombohedral Bi, bcc V and O₂ molecules.", "The relaxed crystal is itself among the listed phases, one built by analogy with a form of SmBiV₂O₈.", "No moments survive from a start with parallel spins.", "The band gap is indirect, from the zone-boundary point k = (0.5, 0.5, 0.5) to Γ. The least direct gap lies at a point near k = (0.4, 0.4, 0.5). Here k is in the reciprocal axes of the conventional cell.", "Without spin–orbit coupling, a wide gap in r²SCAN of an oxide of Bi is typically within about 10% of the measured edge of absorption."]}, "run_times": {"relaxation_and_ground_state": ["The learned potential PET-OMat, first guess at the structure, which DFT may not use (12 atoms): 16 s on 4 vCPUs (AMD EPYC).", "r²SCAN single point, 3 runs (12 atoms): from 5 s (32 k-points) to 13 s (256 k-points) on 4 vCPUs (AMD EPYC), summing to 31 s.", "r²SCAN relaxation (12 atoms, 4×4×4 k-mesh, 7 steps): 9 s on 4 vCPUs (AMD EPYC).", "r²SCAN single point with band energies, 2 runs (12 atoms, 4×4×4 k-mesh): 8 s (bands at 26 k-points) and 10 s (bands at 60 k-points) on 4 vCPUs (AMD EPYC).", "r²SCAN+SOC single point with band energies (12 atoms, 32 k-points, bands at 11 k-points): 17 s on 4 vCPUs (AMD EPYC).", "Together these used 6.1 vCPU-minutes."]}}